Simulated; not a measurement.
{"formula": "RbKRh2O4", "space_group": "P-6m2", "property": "band gap", "method": {"name": "HSE06, without phonons or spin–orbit coupling, but for the values that name the coupling", "program": "dft", "known_error": "In our tests on 13 compounds of Ru, Rh or Os without moments, to which it gave under 2.3 eV, HSE06's gap was always wider than the measured one, by 0.35 eV on average."}, "notes": ["If this gap lies between the filled and the empty d levels of Rh, excitations within that shell can absorb light far below it.", "HSE06's band edges were sought on its k-mesh, at points where the ground state's bands lie at or near their edges, and where its own levels pointed to a narrower gap. So a place that symmetry doesn't fix is usually taken from those bands, and is only rough.", "Coordinates of k are in the reciprocal axes of the conventional cell."], "values": {"band_gap_eV": 3.19, "gap_type": "indirect", "valence_top_at": "near k = (0.1, 0, 0)", "conduction_bottom_at": "near k = (0.31, 0, 0)", "least_direct_gap_eV": 3.5, "least_direct_gap_at": "near k = (0.24, 0, 0)", "band_gap_with_spin_orbit_eV": 3.2}, "structure": {"cell": {"a": 3.214, "c": 11.641}, "sites": [["Rb", "1a", 0, 0, 0], ["K", "1d", "1/3", "2/3", 0.5], ["Rh", "2i", "2/3", "1/3", 0.2566], ["O", "2g", 0, 0, 0.3389], ["O", "2h", "1/3", "2/3", 0.1748]], "relaxed_in": "r²SCAN", "starting_structure": "a calculated one from the Open Quantum Materials Database"}, "ground_state": {"method": "r²SCAN", "program": "dft", "energy_above_hull_meV_per_atom": 4, "band_gap_eV": 1.72, "magnetic_order": "none"}, "notes_on_the_results": {"notes": ["The gap with spin–orbit coupling is HSE06's, plus the 0.01 eV that the coupling adds to the gap in r²SCAN on this structure."]}, "run_times": {"this_property": ["HSE06 single point with band energies (8 atoms, 98 k-points, bands at 9 k-points): 23 s on 16 vCPUs (Intel Xeon).", "r²SCAN+SOC single point with band energies (8 atoms, 98 k-points, with a search for the band edges over many further k-points): 14 s on 16 vCPUs (Intel Xeon).", "Together these used 9.9 vCPU-minutes.", "Of these, the runs added for a study of the band edges with spin–orbit coupling (methods run: r²SCAN+SOC) used 3.7 vCPU-minutes.", "A calculation may also rest on runs that weren't added for it."]}}